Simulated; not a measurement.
{"material": "amorphous Si₆₅Zn₁₇Al₁₀B₈ oxide", "family": "silicate glasses and oxynitrides", "design": {"base": "Si", "second": "Al", "second_percent": 10, "third": "Zn", "third_percent": 17, "fourth": "B", "fourth_percent": 8, "nitrogen": 0}, "nominal_atomic_percent": {"Al": 3.65, "B": 2.92, "O": 63.5, "Si": 23.72, "Zn": 6.2}, "method": "One cell of this glass, which learned potentials quenched from the melt and DFT then relaxed. One cell's values scatter about the glass's. Springs kept the hot anions from pairing. So fast a quench leaves more disorder than a real glass has, and the composition may really crystallise or unmix. VASP then calculated the cells in r²SCAN+rVV10 at one k-point, without spin. A cell counts as relaxed if no force is over 0.15 eV/Å. A learned potential proposes how the ions follow a strain or a field, and directions in which it slides are pinned. That can leave one cell's modulus a fifth too high. The moduli are Voigt's averages, an upper bound. Neighbours are counted within 1.32 times the cation's usual distance to its three nearest anions, and their means are over the cations. The mean bond length averages each kind of bond's median. The formation energy is from the elements' crystals and molecules, whose runs had their own cutoff and k-meshes, with no correction. The electrons' responses are plain r²SCAN's. The spectrum is of independent electrons on a finer mesh, with the empty bands raised by HSE06's shift. Tauc's line is fitted where α is 30,000 to 200,000 per cm, and no gap is given where it ends well below the cells' lowest transitions. The index is at 633 nm, from ε∞ in a finite field, with that spectrum's dispersion.", "check_against_measurements": {"summary": "Against measurements on dense films and bulk glasses of oxides and oxynitrides, this method's mean error, and its root-mean-square error in a change, were: density 1% low and 5% (45 cases); Young's modulus 18% low and 21% (29 cases); index 1% high and 3% (34 cases); dielectric constant κ 3% low and 37% (76 cases); Tauc gap 13% low and 23% (31 cases, and 1 with no value). Over amorphous materials of all sorts, they were 1% high and 2% for 50 bond lengths, and 1% high and 13% for 53 coordination numbers. No formation energy or thermal conductivity was compared.", "properties": {"density": {"bar": "met", "least_change_taken_as_resolved": "12%"}, "Young's modulus": {"bar": "missed, with an error in a change of 21% (23% among films), against a bar of 11% and 64% for predicting no change", "least_change_taken_as_resolved": "26%"}, "refractive index": {"bar": "missed, with an error in a change of 4.1% among films, against a bar of 3.5% and 19% for predicting no change", "least_change_taken_as_resolved": "7%"}, "dielectric constant κ": {"bar": "missed, with an error in a change of 37% (45% among films), against a bar of 15% and 90% for predicting no change", "least_change_taken_as_resolved": "57%"}, "Tauc gap": {"bar": "missed, with an error in a change of 23%, against a bar of 9% and 39% for predicting no change", "least_change_taken_as_resolved": "26%"}, "mean bond length": {"bar": "missed, with an error in a change of 2.7% among films, against a bar of 2% and 22% for predicting no change", "least_change_taken_as_resolved": "4%"}, "mean coordination number": {"bar": "missed, with an error in a change of 13% (15% among films), against a bar of 10% and 69% for predicting no change", "least_change_taken_as_resolved": "17%"}}}, "atoms_in_the_cell": {"Al": 3, "B": 3, "O": 63, "Si": 24, "Zn": 6}, "density_g_per_cm3": 2.578, "youngs_modulus_gpa": 61.597, "mean_coordination": 3.889, "mean_bond_length_angstrom": 1.677, "formation_energy_ev_per_atom": -2.752, "static_dielectric_constant": 5.165, "refractive_index": 1.519, "tauc_gap_ev": 5.334, "bulk_modulus_gpa": 42.083, "shear_modulus_gpa": 24.52, "electronic_dielectric_constant": 2.279, "hse06_gap_between_levels_at_gamma_ev": 4.98, "failures": [], "structure_from_the_learned_potential": {"cubic_cell_side_angstrom": 11.254, "positions_angstrom": {"Al": [[10.365, 5.487, 6.462], [2.088, 6.666, 1.104], [5.417, 2.781, 7.164]], "B": [[8.938, 1.832, 4.614], [9.662, 8.615, 9.005], [2.752, 2.245, 6.757]], "O": [[1.2, 7.911, 0.294], [2.957, 2.76, 10.838], [0.154, 2.254, 1.11], [8.68, 8.138, 8.181], [9.425, 9.112, 5.835], [10.235, 2.028, 4.101], [2.65, 10.743, 6.991], [8.186, 2.923, 4.933], [0.317, 0.393, 7.892], [7.622, 10.404, 7.302], [1.061, 9.582, 9.477], [2.294, 6.777, 4.75], [7.614, 9.651, 3.361], [5.721, 10.846, 8.993], [11.061, 5.522, 4.711], [4.869, 2.714, 8.839], [1.694, 1.646, 6.034], [10.871, 3.82, 6.642], [8.636, 5.579, 6.991], [3.729, 4.625, 4.525], [7.779, 5.35, 4.069], [6.379, 6.002, 0.502], [3.118, 0.493, 1.825], [11.189, 0.552, 10.45], [4.605, 4.689, 10.596], [6.861, 5.499, 9.19], [8.567, 0.548, 1.987], [7.009, 8.005, 6.171], [5.904, 3.464, 3.585], [0.196, 3.16, 9.837], [8.417, 0.582, 4.607], [3.926, 2.55, 6.259], [6.396, 1.378, 7.019], [2.716, 5.607, 6.966], [10.471, 7.783, 9.705], [5.388, 10.684, 2.525], [0.118, 8.1, 4.392], [1.703, 6.951, 9.185], [4.858, 6.668, 5.762], [2.312, 8.184, 7.019], [1.11, 6.381, 2.529], [5.329, 8.709, 4.199], [8.154, 3.245, 2.322], [7.715, 1.122, 9.289], [6.976, 3.459, 10.775], [4.706, 9.209, 6.678], [8.473, 3.512, 8.635], [2.107, 5.102, 0.319], [2.396, 2.492, 8.12], [3.82, 7.03, 1.098], [4.534, 10.271, 0.096], [10.126, 10.188, 3.48], [5.453, 1.397, 0.793], [9.233, 2.311, 10.98], [9.825, 9.992, 9.031], [6.426, 4.273, 6.938], [3.677, 9.307, 9.033], [0.442, 10.5, 5.519], [5.28, 5.908, 2.881], [3.364, 0.587, 9.605], [3.885, 3.885, 1.861], [0.179, 6.627, 7.144], [6.119, 8.192, 1.78]], "Si": [[3.393, 4.205, 0.302], [10.658, 9.457, 4.821], [3.304, 9.349, 7.471], [8.665, 10.863, 3.296], [7.517, 3.826, 3.71], [8.045, 2.575, 9.897], [1.247, 0.149, 6.561], [4.362, 10.563, 9.792], [10.85, 2.107, 10.82], [0.82, 8.038, 10.037], [8.198, 8.98, 6.878], [3.398, 5.888, 5.491], [0.819, 6.688, 4.039], [6.103, 9.316, 2.915], [11.241, 10.756, 9.234], [5.436, 8.212, 5.691], [1.703, 6.785, 7.583], [6.204, 4.915, 10.576], [4.666, 4.448, 3.182], [4.589, 0.144, 1.301], [3.479, 2.177, 9.384], [6.854, 0.335, 8.122], [5.341, 6.805, 1.507], [7.63, 4.726, 7.972]], "Zn": [[11.049, 3.557, 4.764], [1.888, 1.572, 1.174], [7.016, 5.882, 5.655], [7.029, 1.867, 1.54], [9.778, 2.113, 2.144], [0.418, 2.997, 8.055]]}}, "structure_relaxed_by_dft": {"cubic_cell_side_angstrom": 11.21, "positions_angstrom": {"Al": [[10.331, 5.441, 6.398], [2.089, 6.666, 1.075], [5.399, 2.766, 7.105]], "B": [[8.935, 1.839, 4.629], [9.595, 8.575, 9.001], [2.73, 2.235, 6.705]], "O": [[1.226, 7.946, 0.297], [2.95, 2.766, 10.789], [0.16, 2.235, 1.128], [8.62, 8.08, 8.173], [9.399, 9.051, 5.833], [10.24, 1.996, 4.12], [2.624, 10.726, 6.993], [8.188, 2.948, 4.91], [0.264, 0.408, 7.828], [7.579, 10.344, 7.268], [1.038, 9.547, 9.376], [2.295, 6.768, 4.727], [7.559, 9.613, 3.433], [5.678, 10.812, 8.958], [11.079, 5.434, 4.682], [4.855, 2.685, 8.783], [1.659, 1.651, 5.972], [10.828, 3.779, 6.636], [8.612, 5.553, 6.931], [3.697, 4.594, 4.495], [7.775, 5.372, 4.022], [6.371, 5.966, 0.512], [3.089, 0.506, 1.84], [11.155, 0.566, 10.392], [4.591, 4.696, 10.514], [6.853, 5.485, 9.138], [8.502, 0.544, 2.01], [6.972, 7.964, 6.138], [5.904, 3.47, 3.563], [0.219, 3.188, 9.846], [8.389, 0.594, 4.633], [3.904, 2.548, 6.211], [6.37, 1.362, 6.963], [2.677, 5.559, 6.939], [10.414, 7.76, 9.711], [5.369, 10.666, 2.548], [0.084, 8.021, 4.354], [1.678, 6.917, 9.156], [4.829, 6.624, 5.764], [2.292, 8.15, 6.995], [1.143, 6.333, 2.498], [5.256, 8.653, 4.183], [8.159, 3.241, 2.302], [7.69, 1.104, 9.237], [6.943, 3.438, 10.723], [4.679, 9.178, 6.671], [8.453, 3.487, 8.582], [2.088, 5.111, 0.274], [2.374, 2.459, 8.076], [3.824, 6.998, 1.072], [4.526, 10.233, 0.126], [10.071, 10.137, 3.472], [5.419, 1.418, 0.803], [9.193, 2.289, 10.934], [9.748, 9.958, 9.01], [6.397, 4.255, 6.894], [3.646, 9.258, 9.026], [0.456, 10.418, 5.487], [5.262, 5.91, 2.89], [3.327, 0.579, 9.602], [3.875, 3.896, 1.833], [0.155, 6.605, 7.095], [6.109, 8.184, 1.775]], "Si": [[3.383, 4.226, 0.275], [10.614, 9.387, 4.796], [3.272, 9.32, 7.461], [8.611, 10.822, 3.326], [7.522, 3.84, 3.68], [8.015, 2.556, 9.846], [1.221, 0.15, 6.518], [4.335, 10.515, 9.779], [10.81, 2.113, 10.798], [0.809, 8.023, 9.999], [8.161, 8.92, 6.859], [3.374, 5.852, 5.472], [0.827, 6.633, 4.004], [6.064, 9.287, 2.934], [11.166, 10.725, 9.178], [5.392, 8.173, 5.681], [1.674, 6.751, 7.552], [6.194, 4.903, 10.521], [4.654, 4.44, 3.164], [4.565, 0.159, 1.323], [3.464, 2.161, 9.338], [6.818, 0.323, 8.077], [5.34, 6.79, 1.505], [7.614, 4.704, 7.917]], "Zn": [[11.168, 3.457, 4.8], [1.936, 1.639, 1.114], [6.987, 5.869, 5.609], [7.017, 1.87, 1.526], [9.766, 2.086, 2.174], [0.4, 2.982, 8.065]]}}, "run_times": ["melt and quench on the learned potential PET-MAD-S 1.6 (with VASP's single points, to correct its pressure), 6 runs (99 to 101 atoms): 5,800 to 11,271 s each on 4 vCPUs (AMD EPYC).", "r²SCAN+rVV10 relaxation in VASP, 6 runs (99 to 101 atoms): 873 to 1,822 s each on 16 vCPUs (AMD EPYC).", "r²SCAN response to a field in VASP, 4 runs (99 to 101 atoms): 1,206 to 2,672 s each on 16 vCPUs (AMD EPYC).", "r²SCAN response to a field in VASP (again, by damped steps, as the Born charges had missed their sum rule) (99 atoms): 1,963 s on 16 vCPUs (AMD EPYC).", "r²SCAN+rVV10 force constants in VASP, 4 runs (99 to 101 atoms): 1,097 to 2,436 s each on 16 vCPUs (AMD EPYC).", "r²SCAN+rVV10 elastic constants in VASP, 6 runs (99 to 101 atoms): 1,746 to 3,073 s each on 16 vCPUs (AMD EPYC).", "HSE06 levels in VASP, 4 runs (99 to 101 atoms): 173 to 394 s each on 16 vCPUs (AMD EPYC).", "r²SCAN optical spectrum in VASP, 4 runs (99 to 101 atoms): 478 to 898 s each on 16 vCPUs (AMD EPYC)."]}